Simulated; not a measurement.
{"formula": "Ca8As5S", "space_group": "I-4", "property": "Bader charges", "method": {"name": "r²SCAN+rVV10, with Bader's analysis of the density", "program": "our DFT code", "known_error": "In our tests on over 100 crystals, our DFT code's and VASP's mean charges of an element differed by 0.01 e in the median, and by about 0.3 e at most, in perchlorates, where our DFT code's match a calculation with all the electrons."}, "notes": ["A Bader charge is not an oxidation state: in a salt it's usually smaller, and in an alloy it also counts how the atoms share the space.", "Our own script averages the atoms' charges, and gives any maximum of the density on a bond between two like atoms of a non-metal or metalloid to those atoms.", "Electrons between the atoms, as in an electride, count as an atom's unless the density has a maximum there."], "structure": {"cell": {"a": 8.814, "c": 8.871}, "sites": [["Ca", "8g", 0.0664, 0.1839, 0.3029], ["Ca", "8g", 0.0734, 0.3197, 0.9405], ["As", "2a", 0, 0, 0], ["As", "8g", 0.1282, 0.2516, 0.6215], ["S", "2c", 0, 0.5, 0.25]], "relaxed_in": "r²SCAN+rVV10", "starting_structure": "a calculated one from the Alexandria database"}, "values": {"mean_charges_e": {"Ca": 1.4, "As": -1.93, "S": -1.57}, "mean_basin_volumes_Å3": {"Ca": 14.4, "As": 39.2, "S": 33.9}}, "ground_state": {"method": "r²SCAN+rVV10", "program": "our DFT code", "energy_above_hull_meV_per_atom": 28, "magnetic_order": "none"}, "notes_on_the_results": {"notes": ["The remaining notes are on the crystal's structure and ground state.", "The ground state's Fermi level lies about 0.5 eV below a gap of about 1.9 eV, with 1 hole between them for every 14 atoms."]}, "run_times": {"this_property": ["Our DFT code, r²SCAN+rVV10 single point with Bader charges (14 atoms, 256 k-points): 26 s on 16 vCPUs (AMD EPYC)."]}}